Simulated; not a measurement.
{"formula": "NiMnV4O12", "space_group": "C2", "property": "band gap and magnetic moments under pressure", "method": {"name": "r²SCAN+U (U = 2.4 eV on Ni, 1.7 eV on Mn and 1 eV on V), from cells of slightly less and more volume with the shape and atoms relaxed, at 0 K", "program": "dft", "known_error": "In our tests of r²SCAN on nine mostly stiff crystals without moments, the gap's dE/d ln V was on average 1.0 eV from the measured one and its dE/dP 7 meV per GPa, though a soft crystal's error per GPa can be many times that, and those tests say nothing of a magnet's slopes."}, "notes": ["The remaining notes are on the crystal's structure and ground state.", "In our tests on oxides, the gap in r²SCAN with a U missed measured ones by 0.5 eV on average, and was about as often too wide as too narrow.", "r²SCAN+U can choose the wrong magnetic order, or give one to a crystal that really has none."], "structure": {"cell": {"a": 10.02, "b": 8.99, "c": 5.796, "beta": 110.91}, "sites": [["Ni", "2a", 0, -0.001, 0], ["Mn", "2b", 0, 0.828, 0.5], ["V", "4c", 0.2011, 0.3229, 0.9902], ["V", "4c", 0.2045, 0.5039, 0.4973], ["O", "4c", 0.1155, 0.9921, 0.3778], ["O", "4c", 0.1188, 0.8334, 0.9024], ["O", "4c", 0.1359, 0.4074, 0.696], ["O", "4c", 0.143, 0.423, 0.2], ["O", "4c", 0.1433, 0.1503, 0.9696], ["O", "4c", 0.1523, 0.6783, 0.4775]], "relaxed_in": "r²SCAN+U (U = 2.4 eV on Ni, 1.7 eV on Mn and 1 eV on V)", "starting_structure": "a calculated one from the Materials Project"}, "values": {"gap_slope_with_pressure_meV_per_GPa": -71.5, "gap_slope_with_log_volume_eV": 4.41, "least_direct_gap_slope_with_log_volume_eV": 5.09, "log_moment_slope_with_log_volume": -0.09, "hydrostatic_bulk_modulus_GPa": 61.6}, "ground_state": {"method": "r²SCAN+U", "program": "dft", "energy_above_hull_meV_per_atom": 1, "band_gap_eV": 1.82, "magnetic_order": "ferromagnetic"}, "notes_on_the_results": {"notes": ["With 2% less and more volume (steps of 0.02 in ln V), and the shape and atoms relaxed, in the same magnetic order, the pressure changes by +1.28 and −1.19 GPa, which is a bulk modulus of 61.6 GPa. Each 1% of volume changes a by 0.28%, b by 0.44% and c by 0.25%, and the angles too.", "The r²SCAN+U gap changes by −85 meV when squeezed and by +91 meV when stretched, so dE/d ln V is 4.41 eV and dE/dP is −71.5 meV per GPa.", "The least direct gap changes by −99 meV when squeezed and by +105 meV when stretched, so its dE/d ln V is 5.09 eV and its dE/dP is −82.6 meV per GPa.", "The integral of the spin density's size, which is 0.40 μB per atom, changes by +0.18% when squeezed and by −0.19% when stretched, so d ln m/d ln V is −0.09. The net moment doesn't change."]}, "run_times": {"this_property": ["r²SCAN+U relaxation in a fixed cell, 7 runs (18 atoms, 168 k-points, spin-polarised): from 49 s (2 steps) to 86 s (6 steps) on 16 vCPUs (AMD EPYC), summing to 8.3 min.", "r²SCAN+U single point with band energies, 3 runs (18 atoms, 168 k-points, spin-polarised): from 34 s (bands at 65 k-points) to 40 s (bands at 64 k-points) on 16 vCPUs (AMD EPYC), summing to 1.9 min.", "Together these used 2.7 vCPU-hours."]}}